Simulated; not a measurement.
{"formula": "Sc3NbNi8", "space_group": "R3m", "property": "orbital make-up of the electronic states", "method": {"name": "r²SCAN, with Löwdin's projections of the states", "program": "our DFT code", "known_error": "In our tests on 61 crystals, our DFT code and VASP agreed within 0.05 eV on a centre and 1 point on a share nine times in ten, but another choice of orbitals often changes a share by 10 to 60% of itself, and typically moves a centre by 0.1 eV, or by 0.3 for an early metal's d and 0.7 for a metal's p."}, "notes": ["Our DFT code projects the states on free atoms' orbitals, made orthogonal by Löwdin's method, and our own script averages over energy, so counts and shares are approximate.", "A shell's centre is the mean energy of the middle 80% of its filled states, over all its element's atoms, and its marks are the means around their 10% and 90% points. Its count includes its share of the bonds, so a formally empty shell has one too.", "Energies are from the Fermi level, and states are counted down to −12 eV, or −17 for Sc 3d and Nb 4d. A shell may have gaps between its marks, so its centre is a mean and needn't be a level. Weight in a distant band can pull a mark far out, and the centre too.", "Densities of states are of both spins, and are converged to about 5%, except beside narrow peaks and in dips. Those at the Fermi level are averaged over about 0.1 eV, so beside a steep edge they take in its tail.", "The rest of the states lies in shells that aren't named, such as most elements' outer s, or in no orbital, as between the atoms. Most metals' empty p shells aren't projected on, so their neighbours' counts and shares take in part of that weight.", "The d shell of Sc is wide enough to take in part of the neighbours' states, so its weight in the filled states and at the Fermi level can be too high."], "values": {"filled_shells": {"Sc 3d": {"electrons_per_atom": 1.9, "centre_eV": -2.43, "lower_mark_eV": -4.6, "upper_mark_eV": -0.4}, "Nb 4d": {"electrons_per_atom": 4.4, "centre_eV": -2.67, "lower_mark_eV": -4.7, "upper_mark_eV": -0.5}, "Ni 3d": {"electrons_per_atom": 8.8, "centre_eV": -2.25, "lower_mark_eV": -3.7, "upper_mark_eV": -0.8}}, "states_at_the_fermi_level_per_eV_per_atom": 0.83, "mean_states_per_eV_per_atom_in_ranges_from_the_fermi_level": {"−1.5 to 0 eV": 1.45, "−0.3 to 0 eV": 0.78, "0 to 0.3 eV": 0.84, "0 to 1.5 eV": 1.1}, "shares_at_the_fermi_level_percent": {"Ni 3d": 53, "Sc 3d": 15, "Nb 4d": 13, "the rest": 19}, "states_at_the_fermi_level_per_eV_per_atom_of_its_element": {"Sc 3d": 0.51, "Nb 4d": 1.26, "Ni 3d": 0.66}}, "structure": {"cell": {"a": 4.817, "c": 23.665}, "sites": [["Sc", "3a", 0, 0, 0], ["Sc", "3a", 0, 0, 0.1257], ["Sc", "3a", 0, 0, 0.4984], ["Nb", "3a", 0, 0, 0.6221], ["Ni", "3a", 0, 0, 0.3126], ["Ni", "3a", 0, 0, 0.812], ["Ni", "9b", 0.1654, 0.8346, 0.8973], ["Ni", "9b", 0.1677, 0.8323, 0.3941]], "relaxed_in": "r²SCAN", "starting_structure": "a calculated one from the Alexandria database"}, "ground_state": {"method": "r²SCAN", "program": "our DFT code", "energy_above_hull_meV_per_atom": 46, "magnetic_order": "none"}, "notes_on_the_results": {"notes": ["Within 1.5 eV of the Fermi level the density of states, per eV and atom and averaged over about 0.1 eV, is highest (2.94) at −1.35 eV. It stays above half of that from −1.58 to −0.93 eV, which reaches beyond those 1.5 eV. Within 1.5 eV of the Fermi level it is lowest (0.59) at the upper end of that range."]}, "run_times": {"this_property": ["Our DFT code, r²SCAN single point with density of states (12 atoms, 9×9×9 k-mesh, 16×16×16 k-mesh for the density of states): 2.3 min on 16 vCPUs (Intel Xeon)."]}}